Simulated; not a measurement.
{"formula": "Hg2In2ClF", "space_group": "Pmc2_1", "property": "plasma frequency and Fermi velocity", "method": {"name": "r²SCAN+rVV10", "program": "The DFT code and BoltzTraP2 26.3.1", "known_error": "In our tests on 28 metals, its plasma frequencies missed the measured ones by 13% in the median and were mostly too high, most of all in the magnets Fe and FeSn, at 1.7 and 2.6 times the measured."}, "notes": ["BoltzTraP2 interpolated the bands from 2232 irreducible k-points. The sums over the Fermi surface are at 300 K, without spin–orbit coupling. The plasma frequency is Drude's, unscreened. All electrons are taken to have one mean free path λ, which isn't calculated. Correlations that make electrons heavier are left out."], "structure": {"cell": {"a": 3.9, "b": 9.446, "c": 7.737}, "sites": [["Hg", "2a", 0, 0.1389, 0], ["Hg", "2b", 0.5, 0.0907, 0.3173], ["In", "2a", 0, 0.2176, 0.6157], ["In", "2b", 0.5, 0.4063, 0.0542], ["Cl", "2a", 0, 0.4343, 0.3568], ["F", "2b", 0.5, 0.3551, 0.6602]], "relaxed_in": "r²SCAN+rVV10", "starting_structure": "a calculated one from the Alexandria database"}, "values": {"plasma_frequency_eV": 1.86, "rms_fermi_velocity_1e5_m_per_s": 6.26, "resistivity_times_mean_free_path_1e-16_ohm_m2": 94.9, "lowest_plasma_frequency_eV": 0.54, "highest_plasma_frequency_eV": 2.81, "resistivity_times_mean_free_path_along_best_axis_1e-16_ohm_m2": 43.0, "resistivity_times_mean_free_path_along_worst_axis_1e-16_ohm_m2": 873}, "ground_state": {"method": "r²SCAN+rVV10", "program": "dft", "energy_above_hull_meV_per_atom": 51, "magnetic_order": "none"}, "notes_on_the_results": {"notes": ["The plasma frequency is 2.81 eV along c, 1.48 along a and 0.54 along b, with a root mean square of 1.86. On their own k-mesh, these sums have 0.080 states per eV and atom at the Fermi level.", "The resistivity times λ is 43.0 × 10⁻¹⁶ Ω m² along c, 138 along a and 873 along b, with a harmonic mean of 94.9."]}, "run_times": {"this_property": ["r²SCAN+rVV10 single point with band energies, 9 runs (12 atoms, 168 k-points): from 27 s (bands at 60 k-points) to 2.7 min (bands at 2,232 k-points) on 16 vCPUs, summing to 10 min.", "BoltzTraP2, band interpolation and Boltzmann transport, 5 runs (12 atoms, 4 bands): from 2 s (60 irreducible k-points) to 28 s (2,232 irreducible k-points) on 4 vCPUs (AMD EPYC), summing to 39 s.", "Together these used 2.7 vCPU-hours."]}}